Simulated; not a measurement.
{"formula": "MoPd12Au3", "space_group": "P4/mmm", "property": "relaxed structure and formation energy", "method": {"name": "r²SCAN", "program": "dft", "known_error": "On alloys and other crystals with few anions or none in our tests, it missed measured formation enthalpies by 0.05 eV per atom and volumes by 1.5% on average. Its competing phases and elements may have used any of our builds. Put on one zero, their energies agreed within 0.13 meV per atom in nine of ten, but about one magnetic run in fifty ended in another state."}, "notes": ["A learned potential took the relaxation's first steps, and DFT finished it. No distortion of lower symmetry was looked for, except any that an order of spins or orbitals brings, so the crystal may be unstable against one.", "The values with spin–orbit coupling rest on a further run, with no atom moved and the spins started along c. All the others leave it out.", "The hull is built from a list of measured and predicted phases of these elements, in the same method. Most of those were relaxed by a learned potential and then loosely by DFT, which in a few left the potential's cell as it was.", "In our tests the cohesive energies of 22 transition metals missed by 0.4 eV per atom on average, and a compound carries its elements' errors in proportion.", "The states at the Fermi level are averaged over about 0.1 eV.", "A label such as Pd1 counts that element's sites, in the structure's order.", "The formation energy is relative to bcc Mo, fcc Pd (ferromagnetic in r²SCAN, unlike the real metal; the moments lower that metal by about 10 meV per Pd atom) and fcc Au.", "Our list of phases has no other structure of this formula, so none was compared."], "caution": "Some of these results are doubtful; see the notes after them.", "values": {"formation_energy_eV_per_atom": -0.072, "energy_above_hull_meV_per_atom": 21, "cohesive_energy_eV_per_atom": 4.14, "band_gap_eV": 0.0, "states_at_fermi_level_per_eV_per_atom": 0.89, "unenhanced_sommerfeld_coefficient_mJ_per_K2_per_mol_of_atoms": 2.09, "density_g_per_cm3": 13.26, "volume_Å3_per_atom": 15.37, "magnetic_order": "ferrimagnetic", "kind_of_order_is_decided_in_this_method": false, "net_moment_μB_per_formula_unit": 0.43, "formation_energy_with_spin_orbit_eV_per_atom": -0.077, "band_gap_with_spin_orbit_eV": 0.0, "states_at_fermi_level_with_spin_orbit_per_eV_per_atom": 0.92, "dimensions_of_bonding": 3, "is_polar": false, "nearest_neighbours_Å": {"Mo–Pd": 2.71, "Pd–Pd": 2.71, "Pd–Au": 2.79}, "neighbours": {"Mo": "12 Pd (8 at 2.71 and 4 at 2.79 Å) [cuboctahedron]", "Pd1": "8 Pd at 2.71 Å and 4 Mo at 2.79 Å [cuboctahedron]", "Pd2 and Pd3": "4 Au at 2.79 Å and 8 Pd at 2.80 to 2.84 Å [cuboctahedron]", "Pd4": "2 Mo at 2.71 Å, 8 Pd (2 at 2.71, 4 at 2.79 and 2 at 2.84 Å) and 2 Au at 2.85 Å [cuboctahedron]", "Pd5": "8 Pd (4 at 2.79, 2 at 2.80 and 2 at 2.82 Å) and 4 Au (2 at 2.80 and 2 at 2.81 Å) [cuboctahedron]", "Au1 and Au2": "12 Pd at 2.79 to 2.85 Å [cuboctahedron]"}, "shortest_distances_of_other_pairs_Å": {"Mo–Au": 3.92, "Mo–Mo": 3.94, "Au–Au": 3.94}, "lowest_mixture_of_other_formulas": [{"formula": "MoPd8", "space_group": "I4/mmm", "share_of_atoms": 0.562, "formation_energy_eV_per_atom": -0.092, "structure_is_from": "Alexandria"}, {"formula": "PdAu", "space_group": "I4_1/amd", "share_of_atoms": 0.312, "formation_energy_eV_per_atom": -0.111, "structure_is_from": "our own calculations"}, {"formula": "Pd3Au", "space_group": "Pm-3m", "share_of_atoms": 0.125, "formation_energy_eV_per_atom": -0.055, "structure_is_from": "the Materials Project"}], "energy_above_that_mixture_meV_per_atom": 21}, "structure": {"cell": {"a": 3.944, "c": 15.807}, "sites": [["Mo", "1a", 0, 0, 0], ["Pd", "1c", 0.5, 0.5, 0], ["Pd", "1d", 0.5, 0.5, 0.5], ["Pd", "2h", 0.5, 0.5, 0.2465], ["Pd", "4i", 0, 0.5, 0.1176], ["Pd", "4i", 0, 0.5, 0.3741], ["Au", "1b", 0, 0, 0.5], ["Au", "2g", 0, 0, 0.2479]], "relaxed_in": "r²SCAN", "before_relaxation": {"source": "a calculated one from the Alexandria database", "space_group": "P4/mmm", "cell": {"a": 3.982, "c": 15.97}, "sites": [["Mo", "1a", 0, 0, 0], ["Pd", "1c", 0.5, 0.5, 0], ["Pd", "1d", 0.5, 0.5, 0.5], ["Pd", "2h", 0.5, 0.5, 0.2464], ["Pd", "4i", 0, 0.5, 0.1175], ["Pd", "4i", 0, 0.5, 0.374], ["Au", "1b", 0, 0, 0.5], ["Au", "2g", 0, 0, 0.2477]]}}, "notes_on_the_results": {"notes": ["The magnetic order is undecided, since the lowest states are too close to rank with confidence. DFT often gives a metal weak moments that the real one lacks, so this one's may not be real."]}, "run_times": {"relaxation_and_ground_state": ["The learned potential PET-MAD, first guess at the structure, which DFT may not use (16 atoms): 9 s on 4 vCPUs (AMD EPYC).", "r²SCAN single point, 3 runs (16 atoms): from 24 s (243 k-points, light settings) to 47 s (196 k-points, spin-polarised, light settings) on 4 vCPUs (Intel Xeon), summing to 1.9 min.", "r²SCAN single point, 13 runs: from 14 s (16 atoms, 243 k-points, spin-polarised, light settings) to 17 min (64 atoms, 288 k-points, spin-polarised) on 16 vCPUs, summing to 34 min.", "r²SCAN relaxation, 2 runs (16 atoms, 196 k-points, spin-polarised, 4 steps): 26 to 32 s each on 16 vCPUs.", "r²SCAN single point (32 atoms, 128 k-points, spin-polarised, light settings): 6.2 min on 16 vCPUs (Intel Xeon).", "r²SCAN single point with band energies (16 atoms, 1,152 k-points, bands at 111 k-points, spin-polarised): 1.7 min on 16 vCPUs (Intel Xeon).", "r²SCAN single point with density of states (16 atoms, 98 k-points, 784-point k-mesh for the density of states, spin-polarised): 44 s on 16 vCPUs (Intel Xeon).", "r²SCAN+SOC single point with density of states (16 atoms, 98 k-points, 784-point k-mesh for the density of states): 2.6 min on 16 vCPUs (Intel Xeon).", "Together these used 12 vCPU-hours."]}}